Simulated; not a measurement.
{"material": "Ir(111) on BaO(001) (rock salt structure)", "family": "metal films on oxides and halides", "design": {"metal": "Ir(111)", "substrate": "BaO(001)"}, "interface": "Ir(111) on BaO(001) (rock salt structure)", "metal_structure": "fcc", "model": "A clean film on a clean face, at 0 K. It is strained to a common cell with at least six of its atoms to a layer, and never to a smaller one or a multiple of that, even where the two lattices match, so it usually meets the face at many different sites. The work of adhesion is the work to part them, or twice the metal's surface energy if that is less. The contact angle follows from it by the Young–Dupré equation.", "method": "r²SCAN+rVV10 with PAW at 450 eV, in the DFT code. The learned potential PET-MAD searched for the face's reconstruction and the film's placing, and DFT relaxed the lowest that it found, with the ceramic's lower half held and the film's outer layers rigid. There is no dipole correction. Each material's crystal and surface energy, and an insulator's band edges, were calculated once beforehand, and aren't among this design's timed runs.", "check_against_measurements": {"summary": "The work of adhesion was compared with published wetting, mostly read at second hand (Harding 1970, Ogino 1973, Li 1992, Gladkikh 2015, and others). Nearly all is of liquid drops, whose works were divided by 0.78, the median ratio of the liquids' measured tensions to the calculated surface energies. On 46 pairs, changes were 0.73 J/m² off, against 0.84 for predicting none, but changes of substrate alone were no better than predicting none, and Fe, Co and Ni on silica came out about 1 J/m² too low. So the least change is supported only for a change of metal. A single contact angle, fitted to all pairs, does better, at 0.60. Pairs that reacted in the laboratory were left out, though some are allowed here, such as Ti on MgO. The angle was not scored, and the height and the barrier are unchecked. Three pairs that were found later, on Y₂O₃ and BaTiO₃, were missed by 0.4 to 0.6 J/m², and leave those figures nearly as they are. Only 16 of the listed crystals were compared, so the rest are unchecked, as are films of Sb, Bi and compounds.", "properties": {"work of adhesion": {"bar": "missed, with an error in a change of 0.73 J/m² where at most 0.45 was allowed, and 73% of signs right where 80% were needed", "least_change_taken_as_resolved": "0.8 J/m²"}}, "failed": {"a work of adhesion's change between two substrates": "an error in a change of 0.68 J/m², against a bar of 0.45 and 0.60 for predicting no change"}}, "caution": "Some of these results are doubtful; see the notes after them.", "work_of_adhesion_J_per_m2": 1.09, "work_to_part_J_per_m2": 1.09, "work_to_part_before_sides_relax_J_per_m2": 1.74, "work_to_part_by_PET_MAD_J_per_m2": 0.82, "given_back_as_sides_relax_J_per_m2": {"film": 0.22, "ceramic": 0.42}, "contact_angle_degrees": 129, "metal_surface_energy_J_per_m2": 2.91, "ceramic_surface_energy_mean_of_both_faces_J_per_m2": 0.56, "first_layer_above_highest_ceramic_atom_angstrom": 2.32, "first_layer_to_nearest_ceramic_atom": {"Ir–Ba": {"least_angstrom": 3.1, "mean_angstrom": 3.45, "film_atoms": 12, "film_atoms_near_the_least": 6, "near_means_within_angstrom": 0.35}, "Ir–O": {"least_angstrom": 2.04, "mean_angstrom": 3.34, "film_atoms": 12, "film_atoms_near_the_least": 2, "near_means_within_angstrom": 0.35}}, "in_the_top_angstrom_of_a_cell_of_the_bare_face": "1 Ba and 1 O", "area_angstrom2": 76.1, "film_principal_strains": [0.0176, -0.0209], "angle_as_laid_between_film_shortest_in_plane_bond_and_face_shortest_repeat_degrees": 14.0, "k_mesh": [5, 2, 1], "electron_barrier_with_HSE06_edges_eV": 1.9, "ceramic_HSE06_gap_on_its_mesh_eV": 3.27, "barrier_range_over_the_middle_atoms_eV": 1.27, "barrier_definition": "The bulk's HSE06 conduction edge, lined up on the electrostatic potential at the slab's middle atoms, less the slab's r²SCAN+rVV10 Fermi level. The range is the span of those atoms' line-ups. That span is between single sites of a thin, relaxed slab, and isn't the mean's error. In 173 test designs the innermost atoms alone moved the mean by at most about 0.25 eV.", "bulk_HSE06_and_r2SCAN_edges_seconds_on_16_CPUs": 16, "structure_relaxed_by_PET_MAD": {"cell_angstrom": [[3.902, 3.902, 0.0], [-7.803, 11.705, 0.0], [0.0, 0.0, 26.369]], "elements": ["Ba", "Ba", "Ba", "Ba", "Ba", "O", "O", "O", "O", "O", "Ba", "Ba", "Ba", "Ba", "Ba", "O", "O", "O", "O", "O", "Ba", "Ba", "Ba", "Ba", "Ba", "O", "O", "O", "O", "O", "Ir", "Ir", "Ir", "Ir", "Ir", "Ir", "Ir", "Ir", "Ir", "Ir", "Ir", "Ir", "Ir", "Ir", "Ir", "Ir", "Ir", "Ir", "Ir", "Ir", "Ir", "Ir", "Ir", "Ir", "Ir", "Ir", "Ir", "Ir", "Ir", "Ir", "Ir", "Ir", "Ir", "Ir", "Ir", "Ir", "Ir", "Ir", "Ir", "Ir", "Ir", "Ir", "Ir", "Ir", "Ir", "Ir", "Ir", "Ir"], "positions_angstrom": [[-1.952, 9.75, 5.5], [-5.854, 9.75, 5.5], [-5.854, 13.652, 5.5], [1.949, 5.848, 5.5], [-1.952, 5.848, 5.5], [-3.928, 11.689, 5.596], [3.875, 3.886, 5.596], [-0.027, 3.886, 5.596], [-0.027, 7.787, 5.596], [-3.928, 7.787, 5.596], [-3.902, 7.803, 8.231], [-3.902, 11.705, 8.231], [0.0, 0.0, 8.231], [0.0, 3.902, 8.231], [0.0, 7.803, 8.231], [-1.951, 9.754, 8.231], [-5.852, 9.754, 8.231], [1.951, 1.951, 8.231], [1.951, 5.852, 8.231], [-1.951, 5.852, 8.231], [-1.93, 9.744, 11.228], [-5.861, 9.754, 11.108], [1.956, 1.957, 11.219], [1.852, 5.942, 11.157], [-1.859, 5.752, 11.169], [-3.89, 11.765, 10.763], [-7.672, 11.618, 11.734], [0.031, 3.922, 10.817], [-0.006, 7.862, 10.826], [-4.01, 7.963, 11.739], [-2.287, 10.146, 14.313], [-1.618, 7.529, 14.306], [-8.733, 16.592, 14.308], [-6.161, 15.968, 14.305], [-5.482, 13.337, 14.308], [-4.88, 10.758, 14.281], [-0.269, 12.021, 13.755], [0.326, 9.474, 14.308], [-6.84, 18.602, 14.302], [-4.209, 17.92, 14.304], [-3.598, 15.345, 13.748], [-2.9, 12.74, 14.284], [-1.792, 11.642, 16.467], [-1.171, 9.033, 16.495], [-8.32, 18.125, 16.493], [-5.709, 17.473, 16.476], [-5.044, 14.883, 16.467], [-4.411, 12.274, 16.49], [-3.778, 9.656, 16.468], [0.777, 10.988, 16.46], [-6.361, 20.086, 16.493], [-7.656, 15.519, 16.501], [-3.119, 16.81, 16.468], [-2.468, 14.233, 16.444], [-1.366, 13.13, 18.655], [-0.716, 10.529, 18.655], [-0.066, 7.928, 18.655], [-5.268, 18.983, 18.655], [-4.618, 16.381, 18.655], [-3.968, 13.78, 18.655], [-3.317, 11.179, 18.655], [-2.667, 8.578, 18.655], [-2.017, 5.977, 18.655], [-7.219, 17.032, 18.655], [-6.568, 14.431, 18.655], [-5.918, 11.83, 18.655], [-2.233, 10.096, 20.869], [-1.583, 7.494, 20.869], [-8.736, 16.598, 20.869], [-6.135, 15.948, 20.869], [-5.485, 13.347, 20.869], [-4.834, 10.746, 20.869], [-0.283, 12.046, 20.869], [0.368, 9.445, 20.869], [-6.785, 18.549, 20.869], [-4.184, 17.899, 20.869], [-3.534, 15.298, 20.869], [-2.884, 12.696, 20.869]]}, "structure_relaxed_by_DFT": {"cell_angstrom": [[3.902, 3.902, 0.0], [-7.803, 11.705, 0.0], [0.0, 0.0, 26.369]], "elements": ["Ba", "Ba", "Ba", "Ba", "Ba", "O", "O", "O", "O", "O", "Ba", "Ba", "Ba", "Ba", "Ba", "O", "O", "O", "O", "O", "Ba", "Ba", "Ba", "Ba", "Ba", "O", "O", "O", "O", "O", "Ir", "Ir", "Ir", "Ir", "Ir", "Ir", "Ir", "Ir", "Ir", "Ir", "Ir", "Ir", "Ir", "Ir", "Ir", "Ir", "Ir", "Ir", "Ir", "Ir", "Ir", "Ir", "Ir", "Ir", "Ir", "Ir", "Ir", "Ir", "Ir", "Ir", "Ir", "Ir", "Ir", "Ir", "Ir", "Ir", "Ir", "Ir", "Ir", "Ir", "Ir", "Ir", "Ir", "Ir", "Ir", "Ir", "Ir", "Ir"], "positions_angstrom": [[-1.952, 9.75, 5.5], [-5.854, 9.75, 5.5], [-5.854, 13.652, 5.5], [1.949, 5.848, 5.5], [-1.952, 5.848, 5.5], [-3.928, 11.689, 5.596], [3.875, 3.886, 5.596], [-0.027, 3.886, 5.596], [-0.027, 7.787, 5.596], [-3.928, 7.787, 5.596], [-3.902, 7.803, 8.231], [-3.902, 11.705, 8.231], [0.0, 0.0, 8.231], [0.0, 3.902, 8.231], [0.0, 7.803, 8.231], [-1.951, 9.754, 8.231], [-5.852, 9.754, 8.231], [1.951, 1.951, 8.231], [1.951, 5.852, 8.231], [-1.951, 5.852, 8.231], [-1.954, 9.764, 11.184], [-5.851, 9.764, 11.103], [1.956, 1.954, 11.183], [1.846, 5.96, 11.09], [-1.859, 5.766, 11.098], [-3.927, 11.713, 10.768], [-7.637, 11.574, 11.856], [0.006, 3.889, 10.785], [-0.036, 7.83, 10.789], [-4.046, 7.98, 11.856], [-2.268, 10.118, 14.245], [-1.583, 7.52, 14.236], [-8.747, 16.601, 14.24], [-6.181, 15.969, 14.237], [-5.491, 13.346, 14.247], [-4.851, 10.775, 14.218], [-0.284, 12.029, 13.894], [0.332, 9.435, 14.237], [-6.828, 18.58, 14.234], [-4.216, 17.933, 14.236], [-3.59, 15.336, 13.889], [-2.921, 12.703, 14.22], [-1.787, 11.632, 16.378], [-1.168, 9.02, 16.415], [-8.32, 18.114, 16.416], [-5.708, 17.464, 16.401], [-5.038, 14.877, 16.376], [-4.409, 12.263, 16.413], [-3.779, 9.643, 16.38], [0.779, 10.977, 16.366], [-6.359, 20.075, 16.415], [-7.654, 15.509, 16.424], [-3.12, 16.797, 16.377], [-2.468, 14.223, 16.355], [-1.367, 13.119, 18.577], [-0.716, 10.518, 18.577], [-0.066, 7.917, 18.577], [-5.268, 18.972, 18.577], [-4.618, 16.37, 18.577], [-3.968, 13.769, 18.577], [-3.317, 11.168, 18.577], [-2.667, 8.567, 18.577], [-2.017, 5.966, 18.577], [-7.219, 17.021, 18.577], [-6.569, 14.42, 18.577], [-5.918, 11.819, 18.577], [-2.234, 10.084, 20.79], [-1.583, 7.483, 20.79], [-8.736, 16.587, 20.79], [-6.135, 15.937, 20.79], [-5.485, 13.336, 20.79], [-4.835, 10.735, 20.79], [-0.283, 12.035, 20.79], [0.368, 9.434, 20.79], [-6.786, 18.538, 20.79], [-4.184, 17.888, 20.79], [-3.534, 15.287, 20.79], [-2.884, 12.686, 20.79]]}, "notes_on_the_results": {"warnings": ["The ceramic's top, from which the height is taken, is at its highest O, and 0.90 Å above the bare face's. Of the atoms in its outer 1 Å, 2 of 5 O have risen by 0.99 Å and 5 of 5 Ba have risen by 0.14 to 0.23 Å. The rest have kept their heights within 0.1 Å."]}, "run_times": ["search of a film's placings with PET-MAD (78 atoms): 66 s on 16 vCPUs (AMD EPYC).", "r²SCAN+rVV10 relaxation of a slab, 5 runs (30 to 78 atoms): 32 to 267 s each on 16 vCPUs (AMD EPYC, Intel Xeon).", "r²SCAN+rVV10 levels of a slab (78 atoms): 76 s on 16 vCPUs (Intel Xeon)."]}